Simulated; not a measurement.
{"formula": "Al3O3(PO4)", "space_group": "R3m", "property": "surface energy and band edges", "of": {"face": "(0 1 -1 2)", "terminations": ["O, with O at 0.50 Å and 2 Al at 0.64 Å beneath it as cut", "2 O, with Al at 0.25 Å beneath it as cut"]}, "method": {"name": "r²SCAN on a slab", "program": "dft"}, "notes": ["The cut breaks 7.9 Al–O (1.78 to 1.82 Å) and 2.6 P–O (1.58 Å) bonds per nm², for the two new faces together.", "The slab's two sides differ, so its energy and stress are their means, and any pair of numbers is in the order of the terminations.", "The slab is bare and stoichiometric. A learned potential (PET-OMat) chose its cut.", "The remaining notes are on the crystal's structure and ground state.", "The gap in r²SCAN is typically 20 to 30% too narrow, by our tests."], "caution": "Some of these results are doubtful; see the notes after them.", "structure": {"cell": {"a": 7.701, "c": 6.509}, "sites": [["Al", "9b", 0.1272, 0.8728, 0], ["P", "3a", 0, 0, 0.5832], ["O", "3a", 0, 0, 0.8266], ["O", "9b", 0.2063, 0.7937, 0.7723], ["O", "9b", 0.2245, 0.7755, 0.188]], "relaxed_in": "r²SCAN", "starting_structure": "a calculated one, made by putting other elements into a structure from the Materials Project or the Crystallography Open Database and relaxing it with the learned potential PET-OMat", "slab": {"atoms": 66, "thickness_A": 17.5, "surface_cell": {"a": 4.95, "b": 7.7, "gamma": 90.0}}}, "values": {"mean_surface_energy_J_per_m2": null, "ionisation_energy_eV": null, "electron_affinity_eV": null}, "ground_state": {"method": "r²SCAN", "program": "dft", "energy_above_hull_meV_per_atom": 18, "magnetic_order": "none"}, "notes_on_the_results": {"notes": ["As cut, the slab has an electric field inside, from a polar cut or from charge that passes between its sides, and it wasn't relaxed. Another termination of this face needn't have one. Such a field tilts a slab's levels, and makes its energy depend on its thickness. So its figures are unreliable, and none is given as a value."], "on_the_method": {"known_error": "None applies, since it gives no value."}}, "run_times": {"this_property": ["The learned potential PET-OMat, first guess at the structure, which DFT may not use (11 atoms): 10 s on 4 vCPUs (Intel Xeon).", "The learned potential PET-OMat, screening and relaxations of candidate slabs, 5 runs (at most 128 atoms): from 2.7 min (1 face) to 7.8 min (13 faces) on 16 vCPUs, summing to 19 min.", "r²SCAN single point, 18 runs: from 19 s (55 atoms, 25 k-points, cell with vacuum) to 4.0 min (132 atoms, 45 k-points, cell with vacuum) on 16 vCPUs, summing to 23 min.", "r²SCAN single point, 10 runs: from 9 s (11 atoms, 130 k-points) to 2.1 min (11 atoms, 1,694 k-points) on 4 vCPUs, summing to 4.7 min.", "r²SCAN relaxation in a fixed cell, 2 runs (12 k-points, cell with vacuum): 11 s (33 atoms, 5 steps) and 30 s (55 atoms, 6 steps) on 16 vCPUs (Intel Xeon).", "r²SCAN single point with band energies (55 atoms, 20 k-points, bands at 29 k-points, cell with vacuum): 65 s on 16 vCPUs (Intel Xeon).", "r²SCAN single point with band energies, 2 runs (11 atoms, bands at 1 k-point): 4 s (54 k-points) and 5 s (80 k-points) on 4 vCPUs (Intel Xeon).", "HSE06 single point with band energies (11 atoms, 54 k-points, bands at 1 k-point): 7 s on 16 vCPUs (Intel Xeon).", "HSE06 single point (33 atoms, 6 k-points, cell with vacuum): 20 s on 16 vCPUs (Intel Xeon).", "Together these used 12 vCPU-hours.", "These runs were for 7 cuts of its faces together."]}}